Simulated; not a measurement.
{"formula": "LiTaO3", "space_group": "R-3c", "property": "surface energy and band edges", "of": {"face": "(1 0 -1 1)", "terminations": ["half a plane of LiO, with O at 0.52 Å beneath it as cut", "half a plane of LiO, with O at 0.52 Å beneath it as cut"]}, "method": {"name": "r²SCAN on a slab", "program": "dft"}, "notes": ["The cut leaves half of one plane on each side, and a face that ends in a whole plane can have very different values.", "The slab's two sides end in the same planes, but their atoms may lie differently, so its energy and stress are their means, and any pair of numbers has one for each.", "The slab is bare and stoichiometric. A learned potential (PET-OMat) chose its cut and starting positions, from which r²SCAN relaxed it, with its middle held.", "The values leave out spin–orbit coupling.", "The remaining notes are on the crystal's structure and ground state.", "In a wide-gap oxide of Ti, V, Nb, Ta, Mo or W, the gap in r²SCAN is typically 0 to 15% below the measured edge of absorption, by our tests."], "caution": "Some of these results are doubtful; see the notes after them.", "values": {"mean_surface_energy_J_per_m2": null, "ionisation_energy_eV": null, "electron_affinity_eV": null}, "structure": {"cell": {"a": 5.181, "c": 13.685}, "sites": [["Li", "6a", 0, 0, 0.25], ["Ta", "6b", 0, 0, 0], ["O", "18e", 0.379, 0, 0.25]], "relaxed_in": "r²SCAN", "starting_structure": "a calculated one from the Open Quantum Materials Database", "slab": {"atoms": 100, "thickness_A": 21.3, "surface_cell": {"a": 5.46, "b": 9.13, "gamma": 93.4}}}, "ground_state": {"method": "r²SCAN", "program": "dft", "energy_above_hull_meV_per_atom": 17, "magnetic_order": "none"}, "notes_on_the_results": {"notes": ["More than 3.5 Å below the face, neighbouring atoms move 0.8 Å against each other as the slab relaxes, so it may no longer be a piece of this crystal. So its figures are unreliable, and none is given as a value.", "The cut breaks 12.1 Ta–O (1.98 Å) and 4.0 Li–O (1.96 Å) bonds per nm², besides 16.1 Li–O (2.80 Å) contacts, for the two new faces together.", "The remaining notes are on the crystal's structure and ground state.", "The crystal lies 17 meV per atom above another structure of this formula, a measured one (COD 2101846) in space group R3c."], "on_the_method": {"known_error": "None applies, since it gives no value."}}, "run_times": {"this_property": ["The learned potential PET-OMat, first guess at the structure, which DFT may not use (10 atoms): 10 s on 4 vCPUs (AMD EPYC).", "The learned potential PET-OMat, screening and relaxations of candidate slabs, 4 runs (at most 128 atoms): from 79 s (1 face) to 11 min (14 faces) on 16 vCPUs, summing to 16 min.", "r²SCAN relaxation in a fixed cell, 6 runs (cell with vacuum): from 12 s (30 atoms, 12 k-points, 6 steps) to 2.7 min (110 atoms, 8 k-points, 13 steps) on 16 vCPUs, summing to 5.6 min.", "r²SCAN single point, 12 runs: from 9 s (30 atoms, 16 k-points, cell with vacuum) to 3.8 min (100 atoms, 60 k-points, cell with vacuum) on 16 vCPUs, summing to 10 min.", "r²SCAN single point, 3 runs: from 4 s (10 atoms, 128 k-points) to 10 s (20 atoms, 72 k-points) on 4 vCPUs (AMD EPYC), summing to 19 s.", "r²SCAN single point with band energies, 3 runs (cell with vacuum): from 29 s (50 atoms, 16 k-points, bands at 38 k-points) to 1.8 min (100 atoms, 12 k-points, bands at 22 k-points) on 16 vCPUs (AMD EPYC), summing to 3.6 min.", "r²SCAN single point with band energies (10 atoms, 4×4×4 k-mesh, bands at 1 k-point): 3 s on 4 vCPUs (AMD EPYC).", "HSE06 single point with band energies (10 atoms, 4×4×4 k-mesh, bands at 2 k-points): 9 s on 16 vCPUs (AMD EPYC).", "Together these used 9.7 vCPU-hours.", "These runs were for 4 cuts of its faces together."]}}